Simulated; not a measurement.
{"formula": "PbSn3Te4", "space_group": "Pm-3m", "property": "electric field gradients and quadrupole couplings", "method": {"name": "r²SCAN+rVV10", "program": "dft", "known_error": "In our tests on 74 crystals, 83 quadrupole couplings of various elements lay typically 10% from the measured ones, and within 25% four times in five, though small ones can be far off."}, "notes": ["The gradients are for atoms at rest. Vzz is the tensor's principal value of largest size. A site's number counts its element's sites in the structure's order.", "Spin–orbit coupling is left out, which can move the gradients at and beside Pb, Sn and Te. In our tests it moved some heavy elements' by next to nothing, and Bi's in Bi₂Se₃ by over half.", "The remaining notes are on the crystal's structure and ground state.", "Without spin–orbit coupling, the gap in r²SCAN+rVV10 of a compound of Pb, Bi or Po can be far wider than the real one, as it is in PbTe and Bi₂Te₃."], "structure": {"cell": {"a": 6.375}, "sites": [["Pb", "1a", 0, 0, 0], ["Sn", "3c", 0, 0.5, 0.5], ["Te", "1b", 0.5, 0.5, 0.5], ["Te", "3d", 0.5, 0, 0]], "relaxed_in": "r²SCAN+rVV10", "starting_structure": "an ordered model of a disordered alloy, made by putting other elements into a structure from the Materials Project or the Crystallography Open Database and relaxing it with the learned potential PET-OMat"}, "values": {"sites": {"Pb": {"Vzz_1e21_V_per_m2": 0.0}, "Sn": {"Vzz_1e21_V_per_m2": -0.197, "asymmetry": 0.0, "Vzz_axis": "along ⟨100⟩ (towards a neighbouring Te)"}, "Te1": {"Vzz_1e21_V_per_m2": 0.0}, "Te2": {"Vzz_1e21_V_per_m2": -5.81, "asymmetry": 0.0}}}, "ground_state": {"method": "r²SCAN+rVV10", "program": "dft", "energy_above_hull_meV_per_atom": 5, "magnetic_order": "none"}, "notes_on_the_results": {"notes": ["Among the atoms of Sn, Vzz lies along 3 different directions.", "By Löwdin's projections, Sn's p orbital along the axis of Vzz holds 0.65 electrons, and the two across it 0.65 each on average. These counts move charge from anions to cations, so they compare only between sites with like neighbours, and to about 0.03 electron. In our tests an imbalance of under 0.2 electron followed the gradient poorly."]}, "run_times": {"this_property": ["r²SCAN+rVV10 single point with electric field gradients (8 atoms, 500 k-points): 11 s on 4 vCPUs (AMD EPYC).", "r²SCAN+rVV10 single point (8 atoms, 500 k-points): 12 s on 4 vCPUs (AMD EPYC).", "Together these used 92 vCPU-seconds."]}}